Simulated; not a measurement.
{"material": "amorphous Be₀.₉Ta₀.₁O₁.₁₅ on 4H-SiC", "family": "amorphous insulators on GaN and silicon carbide", "design": {"channel": "4H-SiC", "host": "Be", "guest": "Ta", "share": 0.1, "nitrogen": 0}, "what": "one periodic stack of amorphous Be₀.₉Ta₀.₁O₁.₁₅ and 4H-SiC(0001), with two interfaces", "formula": "Be54Ta6C120H24O81Si120", "method": "Quenched from the melt with the learned potential PET-MAD, and partly relaxed in r²SCAN with the channel's inner planes held. The barriers use this stack's line-up, HSE06 edges for the channel, and dielectric-dependent PBE0 edges for the vibrating glass. The channel is two mirrored halves, whose backs are capped with hydrogen and face each other across a gap.", "check_against_measurements": {"summary": "Barriers for holes were compared with 18 photoemission values from three groups, mostly of simple oxides on GaN. A change of insulator within one group's values was 0.63 eV off, against 1.03 eV for predicting no change, but among the metal oxides alone it was hardly better than predicting no change. Barriers for electrons failed the same check (1.6 eV off, no better than no change), and oxynitrides, the interface's own dipole and the other properties are unchecked.", "properties": {"barrier for holes": {"bar": "missed, with an error in a change of 0.63 eV, where 0.5 was allowed and predicting no change gives 1.03", "least_change_taken_as_resolved": "0.65 eV"}}, "failed": {"barrier for electrons": "an error in a change of 1.63 eV, against a bar of 0.50 and 1.60 for predicting no change"}}, "known_limit": "Against 12 measured cases on GaN and SiC, ten of this method's conduction edges were within about 0.8 eV, as often high as low. MgO's was about 3 eV too low, and that of an oxide of Al and Ti 1.5 eV too high. So a change in the barrier for electrons between insulators was no better than predicting none.", "caveats": ["By our own rule, a cell is partly crystallised if its cations' strongest Bragg peak is over half a perfect crystal's. Glassy ones have 0.15 to 0.4 of it, and some lie between.", "The hybrid's gaps of these glasses can miss those of real films by about 2 eV either way. Silica's is 9.9 eV against a measured 8.9 (Afanas'ev and Stesmans, 2000), and MgO's barriers on GaN are 2.3 eV for holes and 0.1 for electrons, against a measured 1.2 and 2.8 (Supardan and colleagues, 2019)."], "quench_ps": 15.0, "partly_crystallised": false, "strongest_bragg_peak_of_the_cations": 0.193, "barriers_ev": {"electrons": 1.832, "holes": 2.615}, "r2scan_gap_at_one_k_point_ev": 2.678, "largest_force_left_ev_angstrom": 0.071, "structure_from_learned_potential": {"lattice_angstrom": [[9.228, 5.328, 0.0], [-9.228, 5.328, 0.0], [0.0, 0.0, 43.699]], "sites_fractional": [["Si", 0.0062, 0.5027, 0.6249], ["Si", 0.1653, 0.8433, 0.6284], ["Si", 0.997, 0.0025, 0.6262], ["Si", 0.1708, 0.3335, 0.6272], ["Si", 0.3317, 0.6641, 0.6273], ["Si", 0.3371, 0.1732, 0.6264], ["Si", 0.5062, 0.5025, 0.6267], ["Si", 0.661, 0.8293, 0.6268], ["Si", 0.4952, 0.002, 0.6278], ["Si", 0.6789, 0.3384, 0.6283], ["Si", 0.8367, 0.6756, 0.6256], ["Si", 0.8373, 0.1688, 0.6274], ["C", 0.1701, 0.6743, 0.6136], ["C", 0.3327, 0.0042, 0.6125], ["C", 0.167, 0.1677, 0.6127], ["C", 0.3365, 0.5005, 0.6127], ["C", 0.4971, 0.8344, 0.6137], ["C", 0.508, 0.3369, 0.6134], ["C", 0.6675, 0.6685, 0.6113], ["C", 0.829, 0.9988, 0.6128], ["C", 0.6679, 0.1669, 0.6139], ["C", 0.8391, 0.5065, 0.6129], ["C", 0.0017, 0.839, 0.6117], ["C", 0.0035, 0.3339, 0.6119], ["Si", 0.1675, 0.6687, 0.5698], ["Si", 0.3329, 0.0004, 0.5696], ["Si", 0.1665, 0.1668, 0.5695], ["Si", 0.3339, 0.5, 0.5696], ["Si", 0.4994, 0.8335, 0.5699], ["Si", 0.5018, 0.334, 0.5698], ["Si", 0.6666, 0.667, 0.5689], ["Si", 0.8322, 0.9995, 0.5695], ["Si", 0.6666, 0.1665, 0.5701], ["Si", 0.8339, 0.501, 0.5695], ["Si", 0.0006, 0.8344, 0.5691], ["Si", 0.0006, 0.333, 0.5692], ["C", 0.1667, 0.5, 0.5552], ["C", 0.3333, 0.8333, 0.5552], ["C", 0.1667, 1.0, 0.5552], ["C", 0.3333, 0.3333, 0.5552], ["C", 0.5, 0.6667, 0.5552], ["C", 0.5, 0.1667, 0.5552], ["C", 0.6667, 0.5, 0.5552], ["C", 0.8333, 0.8333, 0.5552], ["C", 0.6667, 1.0, 0.5552], ["C", 0.8333, 0.3333, 0.5552], ["C", 0.0, 0.6667, 0.5552], ["C", 0.0, 0.1667, 0.5552], ["Si", 0.1667, 0.5, 0.5119], ["Si", 0.3333, 0.8333, 0.5119], ["Si", 0.1667, 1.0, 0.5119], ["Si", 0.3333, 0.3333, 0.5119], ["Si", 0.5, 0.6667, 0.5119], ["Si", 0.5, 0.1667, 0.5119], ["Si", 0.6667, 0.5, 0.5119], ["Si", 0.8333, 0.8333, 0.5119], ["Si", 0.6667, 1.0, 0.5119], ["Si", 0.8333, 0.3333, 0.5119], ["Si", 0.0, 0.6667, 0.5119], ["Si", 0.0, 0.1667, 0.5119], ["C", 0.1667, 0.6667, 0.4974], ["C", 0.3333, 0.0, 0.4974], ["C", 0.1667, 0.1667, 0.4974], ["C", 0.3333, 0.5, 0.4974], ["C", 0.5, 0.8333, 0.4974], ["C", 0.5, 0.3333, 0.4974], ["C", 0.6667, 0.6667, 0.4974], ["C", 0.8333, 0.0, 0.4974], ["C", 0.6667, 0.1667, 0.4974], ["C", 0.8333, 0.5, 0.4974], ["C", 0.0, 0.8333, 0.4974], ["C", 0.0, 0.3333, 0.4974], ["Si", 0.1667, 0.6667, 0.4542], ["Si", 0.3333, 0.0, 0.4542], ["Si", 0.1667, 0.1667, 0.4542], ["Si", 0.3333, 0.5, 0.4542], ["Si", 0.5, 0.8333, 0.4542], ["Si", 0.5, 0.3333, 0.4542], ["Si", 0.6667, 0.6667, 0.4542], ["Si", 0.8333, 0.0, 0.4542], ["Si", 0.6667, 0.1667, 0.4542], ["Si", 0.8333, 0.5, 0.4542], ["Si", 0.0, 0.8333, 0.4542], ["Si", 0.0, 0.3333, 0.4542], ["C", 1.0, 0.5, 0.44], ["C", 0.1667, 0.8333, 0.44], ["C", 0.0, 0.0, 0.44], ["C", 0.1667, 0.3333, 0.44], ["C", 0.3333, 0.6667, 0.44], ["C", 0.3333, 0.1667, 0.44], ["C", 0.5, 0.5, 0.44], ["C", 0.6667, 0.8333, 0.44], ["C", 0.5, 1.0, 0.44], ["C", 0.6667, 0.3333, 0.44], ["C", 0.8333, 0.6667, 0.44], ["C", 0.8333, 0.1667, 0.44], ["Si", 1.0, 0.5, 0.3966], ["Si", 0.1667, 0.8333, 0.3966], ["Si", 0.0, 0.0, 0.3966], ["Si", 0.1667, 0.3333, 0.3966], ["Si", 0.3333, 0.6667, 0.3966], ["Si", 0.3333, 0.1667, 0.3966], ["Si", 0.5, 0.5, 0.3966], ["Si", 0.6667, 0.8333, 0.3966], ["Si", 0.5, 1.0, 0.3966], ["Si", 0.6667, 0.3333, 0.3966], ["Si", 0.8333, 0.6667, 0.3966], ["Si", 0.8333, 0.1667, 0.3966], ["C", 0.1667, 0.6667, 0.3822], ["C", 0.3333, 0.0, 0.3822], ["C", 0.1667, 0.1667, 0.3822], ["C", 0.3333, 0.5, 0.3822], ["C", 0.5, 0.8333, 0.3822], ["C", 0.5, 0.3333, 0.3822], ["C", 0.6667, 0.6667, 0.3822], ["C", 0.8333, 0.0, 0.3822], ["C", 0.6667, 0.1667, 0.3822], ["C", 0.8333, 0.5, 0.3822], ["C", 0.0, 0.8333, 0.3822], ["C", 0.0, 0.3333, 0.3822], ["H", 0.1667, 0.6667, 0.3577], ["H", 0.3333, 0.0, 0.3577], ["H", 0.1667, 0.1667, 0.3577], ["H", 0.3333, 0.5, 0.3577], ["H", 0.5, 0.8333, 0.3577], ["H", 0.5, 0.3333, 0.3577], ["H", 0.6667, 0.6667, 0.3577], ["H", 0.8333, 0.0, 0.3577], ["H", 0.6667, 0.1667, 0.3577], ["H", 0.8333, 0.5, 0.3577], ["H", 0.0, 0.8333, 0.3577], ["H", 0.0, 0.3333, 0.3577], ["Si", 0.9943, 0.498, 0.999], ["Si", 0.1629, 0.8357, 0.0005], ["Si", 0.9926, 0.9952, 0.9984], ["Si", 0.1585, 0.3343, 0.9993], ["Si", 0.3309, 0.6733, 0.9979], ["Si", 0.3347, 0.1765, 0.0011], ["Si", 0.4989, 0.5053, 0.0021], ["Si", 0.667, 0.8391, 0.9994], ["Si", 0.5026, 0.0106, 0.9989], ["Si", 0.6638, 0.3375, 0.0002], ["Si", 0.8282, 0.6633, 0.9992], ["Si", 0.8326, 0.1718, 0.0005], ["C", 0.1632, 0.668, 0.0132], ["C", 0.3325, 0.0042, 0.0133], ["C", 0.1617, 0.1661, 0.0129], ["C", 0.3288, 0.5041, 0.0133], ["C", 0.4985, 0.8389, 0.0126], ["C", 0.5002, 0.3387, 0.016], ["C", 0.6666, 0.672, 0.0145], ["C", 0.8336, 0.0044, 0.0141], ["C", 0.6662, 0.1715, 0.0147], ["C", 0.8311, 0.5002, 0.0145], ["C", 0.9961, 0.8328, 0.014], ["C", 0.9964, 0.336, 0.0153], ["Si", 0.1659, 0.6664, 0.0571], ["Si", 0.3335, 0.0007, 0.0573], ["Si", 0.1652, 0.1662, 0.057], ["Si", 0.3322, 0.5011, 0.0571], ["Si", 0.4996, 0.8343, 0.0568], ["Si", 0.5004, 0.3343, 0.0584], ["Si", 0.6671, 0.6679, 0.0576], ["Si", 0.8339, 0.0009, 0.0574], ["Si", 0.6667, 0.1676, 0.0577], ["Si", 0.833, 0.4997, 0.0575], ["Si", 0.9991, 0.8331, 0.0574], ["Si", 0.9992, 0.3339, 0.0578], ["C", 0.1667, 0.5, 0.0719], ["C", 0.3333, 0.8333, 0.0719], ["C", 0.1667, 1.0, 0.0719], ["C", 0.3333, 0.3333, 0.0719], ["C", 0.5, 0.6667, 0.0719], ["C", 0.5, 0.1667, 0.0719], ["C", 0.6667, 0.5, 0.0719], ["C", 0.8333, 0.8333, 0.0719], ["C", 0.6667, 1.0, 0.0719], ["C", 0.8333, 0.3333, 0.0719], ["C", 0.0, 0.6667, 0.0719], ["C", 0.0, 0.1667, 0.0719], ["Si", 0.1667, 0.5, 0.1152], ["Si", 0.3333, 0.8333, 0.1152], ["Si", 0.1667, 1.0, 0.1152], ["Si", 0.3333, 0.3333, 0.1152], ["Si", 0.5, 0.6667, 0.1152], ["Si", 0.5, 0.1667, 0.1152], ["Si", 0.6667, 0.5, 0.1152], ["Si", 0.8333, 0.8333, 0.1152], ["Si", 0.6667, 1.0, 0.1152], ["Si", 0.8333, 0.3333, 0.1152], ["Si", 0.0, 0.6667, 0.1152], ["Si", 0.0, 0.1667, 0.1152], ["C", 0.1667, 0.6667, 0.1297], ["C", 0.3333, 0.0, 0.1297], ["C", 0.1667, 0.1667, 0.1297], ["C", 0.3333, 0.5, 0.1297], ["C", 0.5, 0.8333, 0.1297], ["C", 0.5, 0.3333, 0.1297], ["C", 0.6667, 0.6667, 0.1297], ["C", 0.8333, 0.0, 0.1297], ["C", 0.6667, 0.1667, 0.1297], ["C", 0.8333, 0.5, 0.1297], ["C", 0.0, 0.8333, 0.1297], ["C", 0.0, 0.3333, 0.1297], ["Si", 0.1667, 0.6667, 0.1729], ["Si", 0.3333, 0.0, 0.1729], ["Si", 0.1667, 0.1667, 0.1729], ["Si", 0.3333, 0.5, 0.1729], ["Si", 0.5, 0.8333, 0.1729], ["Si", 0.5, 0.3333, 0.1729], ["Si", 0.6667, 0.6667, 0.1729], ["Si", 0.8333, 0.0, 0.1729], ["Si", 0.6667, 0.1667, 0.1729], ["Si", 0.8333, 0.5, 0.1729], ["Si", 0.0, 0.8333, 0.1729], ["Si", 0.0, 0.3333, 0.1729], ["C", 1.0, 0.5, 0.1871], ["C", 0.1667, 0.8333, 0.1871], ["C", 0.0, 0.0, 0.1871], ["C", 0.1667, 0.3333, 0.1871], ["C", 0.3333, 0.6667, 0.1871], ["C", 0.3333, 0.1667, 0.1871], ["C", 0.5, 0.5, 0.1871], ["C", 0.6667, 0.8333, 0.1871], ["C", 0.5, 1.0, 0.1871], ["C", 0.6667, 0.3333, 0.1871], ["C", 0.8333, 0.6667, 0.1871], ["C", 0.8333, 0.1667, 0.1871], ["Si", 1.0, 0.5, 0.2305], ["Si", 0.1667, 0.8333, 0.2305], ["Si", 0.0, 0.0, 0.2305], ["Si", 0.1667, 0.3333, 0.2305], ["Si", 0.3333, 0.6667, 0.2305], ["Si", 0.3333, 0.1667, 0.2305], ["Si", 0.5, 0.5, 0.2305], ["Si", 0.6667, 0.8333, 0.2305], ["Si", 0.5, 1.0, 0.2305], ["Si", 0.6667, 0.3333, 0.2305], ["Si", 0.8333, 0.6667, 0.2305], ["Si", 0.8333, 0.1667, 0.2305], ["C", 0.1667, 0.6667, 0.2449], ["C", 0.3333, 0.0, 0.2449], ["C", 0.1667, 0.1667, 0.2449], ["C", 0.3333, 0.5, 0.2449], ["C", 0.5, 0.8333, 0.2449], ["C", 0.5, 0.3333, 0.2449], ["C", 0.6667, 0.6667, 0.2449], ["C", 0.8333, 0.0, 0.2449], ["C", 0.6667, 0.1667, 0.2449], ["C", 0.8333, 0.5, 0.2449], ["C", 0.0, 0.8333, 0.2449], ["C", 0.0, 0.3333, 0.2449], ["H", 0.1667, 0.6667, 0.2694], ["H", 0.3333, 0.0, 0.2694], ["H", 0.1667, 0.1667, 0.2694], ["H", 0.3333, 0.5, 0.2694], ["H", 0.5, 0.8333, 0.2694], ["H", 0.5, 0.3333, 0.2694], ["H", 0.6667, 0.6667, 0.2694], ["H", 0.8333, 0.0, 0.2694], ["H", 0.6667, 0.1667, 0.2694], ["H", 0.8333, 0.5, 0.2694], ["H", 0.0, 0.8333, 0.2694], ["H", 0.0, 0.3333, 0.2694], ["Be", 0.6855, 0.1214, 0.8774], ["O", 0.9777, 0.9966, 0.664], ["O", 0.8387, 0.2305, 0.8612], ["O", 0.4604, 0.7875, 0.9039], ["O", 0.3267, 0.6429, 0.6652], ["Be", 0.1749, 0.0687, 0.7432], ["O", 0.4517, 0.669, 0.7752], ["O", 0.7558, 0.2159, 0.7183], ["O", 0.2515, 0.5642, 0.8157], ["O", 0.2029, 0.38, 0.8658], ["Be", 0.7358, 0.5435, 0.8939], ["Be", 0.4414, 0.832, 0.8718], ["Be", 0.8231, 0.8622, 0.7961], ["O", 0.2986, 0.7817, 0.8524], ["O", 0.3429, 0.8574, 0.7909], ["O", 0.186, 0.3394, 0.6649], ["O", 0.657, 0.6121, 0.7117], ["O", 0.3354, 0.5072, 0.9186], ["Be", 0.0965, 0.4441, 0.7454], ["O", 0.0116, 0.7231, 0.7626], ["Be", 0.9908, 0.7278, 0.7974], ["O", 0.7385, 0.5197, 0.7687], ["O", 0.9649, 0.9277, 0.8655], ["O", 0.6047, 0.9374, 0.8618], ["Ta", 0.3469, 0.0308, 0.6956], ["O", 0.8394, 0.4091, 0.8158], ["O", 0.2285, 0.229, 0.8199], ["Be", 0.1832, 0.4859, 0.8458], ["O", 0.6342, 0.7959, 0.6646], ["O", 0.8202, 0.6401, 0.9625], ["Be", 0.8064, 0.4033, 0.7791], ["Be", 0.2941, 0.9777, 0.7948], ["O", 0.9567, 0.4457, 0.7603], ["Ta", 0.412, 0.8051, 0.7507], ["Be", 0.9944, 0.5137, 0.9237], ["O", 0.6546, 0.3396, 0.9618], ["Be", 0.9925, 0.3187, 0.9481], ["O", 0.5707, 0.1701, 0.8643], ["O", 0.0845, 0.6787, 0.8157], ["Ta", 0.8779, 0.3869, 0.6949], ["O", 0.8418, 0.5079, 0.9132], ["Be", 0.7779, 0.4937, 0.9461], ["O", 0.68, 0.0678, 0.911], ["O", 0.1425, 0.9689, 0.9127], ["O", 0.9822, 0.4778, 0.9613], ["Be", 0.2904, 0.1187, 0.8316], ["Be", 0.0597, 0.8859, 0.8845], ["Be", 0.4891, 0.1777, 0.9483], ["Be", 0.1861, 0.3763, 0.9035], ["O", 0.4747, 0.7584, 0.7153], ["O", 0.0284, 0.4911, 0.6619], ["O", 0.974, 0.9579, 0.9603], ["Be", 0.5569, 0.1458, 0.8303], ["O", 0.7549, 0.6541, 0.8682], ["Be", 0.6852, 0.674, 0.6768], ["O", 0.0709, 0.7622, 0.8714], ["O", 0.6067, 0.9924, 0.7538], ["Be", 0.7385, 0.6487, 0.8333], ["O", 0.8577, 0.1722, 0.6646], ["Ta", 0.4153, 0.3847, 0.9305], ["Be", 0.5095, 0.4855, 0.6993], ["O", 0.4646, 0.9948, 0.6648], ["Be", 0.9794, 0.5263, 0.8307], ["O", 0.0455, 0.0916, 0.7519], ["Be", 0.6281, 0.2223, 0.7348], ["Be", 0.3727, 0.6641, 0.926], ["O", 0.7603, 0.8601, 0.9078], ["Be", 0.6417, 0.1085, 0.7797], ["Be", 0.2638, 0.7204, 0.8168], ["O", 0.8112, 0.8219, 0.7601], ["O", 0.4993, 0.1829, 0.7148], ["O", 0.5254, 0.0517, 0.9612], ["O", 0.2264, 0.2518, 0.9126], ["Be", 0.5914, 0.4816, 0.7846], ["O", 0.8325, 0.1818, 0.9624], ["Be", 0.9063, 0.9513, 0.7346], ["Be", 0.166, 0.4711, 0.6793], ["Ta", 0.0788, 0.1933, 0.7913], ["O", 0.8732, 0.5414, 0.7116], ["O", 0.6786, 0.8496, 0.8103], ["Be", 0.8883, 0.0606, 0.6818], ["Be", 0.9986, 0.9156, 0.8315], ["O", 0.3431, 0.1884, 0.6636], ["Be", 0.4171, 0.2092, 0.7793], ["O", 0.1496, 0.8701, 0.6655], ["O", 0.4974, 0.5041, 0.9651], ["Be", 0.8165, 0.8158, 0.88], ["O", 0.6664, 0.1028, 0.8142], ["Be", 0.466, 0.1983, 0.8811], ["O", 0.3202, 0.8891, 0.7241], ["Be", 0.2839, 0.5473, 0.7819], ["Be", 0.5653, 0.6954, 0.8006], ["Be", 0.0623, 0.6104, 0.7619], ["O", 0.1303, 0.3271, 0.9632], ["O", 0.3638, 0.3821, 0.7127], ["O", 0.4306, 0.143, 0.8118], ["O", 0.0706, 0.4176, 0.7097], ["Be", 0.9885, 0.8557, 0.6786], ["O", 0.1766, 0.9497, 0.8244], ["Be", 0.2083, 0.7348, 0.9449], ["Be", 0.3459, 0.3827, 0.748], ["O", 0.449, 0.3623, 0.7701], ["Be", 0.2544, 0.1265, 0.9039], ["O", 0.5744, 0.4633, 0.9055], ["O", 0.2784, 0.0702, 0.7675], ["O", 0.9622, 0.0068, 0.8076], ["O", 0.7266, 0.3507, 0.6646], ["Be", 0.9601, 0.3511, 0.879], ["O", 0.6006, 0.5775, 0.8117], ["O", 0.2138, 0.0972, 0.7091], ["O", 0.1583, 0.8353, 0.962], ["O", 0.2131, 0.6213, 0.755], ["O", 0.9602, 0.2558, 0.8046], ["Be", 0.2507, 0.2769, 0.8547], ["O", 0.8388, 0.7081, 0.6625], ["O", 0.2084, 0.3857, 0.7642], ["Be", 0.4782, 0.742, 0.6816], ["O", 0.3179, 0.1776, 0.866], ["O", 0.8813, 0.7572, 0.8145], ["O", 0.68, 0.8566, 0.9627], ["Be", 0.1641, 0.8136, 0.8429], ["Be", 0.2697, 0.2509, 0.6894], ["O", 0.8268, 0.0114, 0.7138], ["O", 0.3602, 0.1995, 0.9641], ["O", 0.3212, 0.6947, 0.9601], ["Be", 0.7288, 0.0605, 0.7274], ["Be", 0.6579, 0.959, 0.829], ["O", 0.6543, 0.251, 0.7689], ["O", 0.1494, 0.6522, 0.9153], ["Be", 0.1365, 0.669, 0.8804], ["Ta", 0.8287, 0.6723, 0.7383], ["O", 0.9511, 0.8461, 0.7135], ["Be", 0.635, 0.9042, 0.901], ["Be", 0.8052, 0.8837, 0.9416], ["O", 0.0545, 0.5062, 0.8603], ["O", 0.0197, 0.3662, 0.9124], ["Be", 0.8337, 0.2584, 0.826], ["Be", 0.6817, 0.0926, 0.9443], ["O", 0.4327, 0.1902, 0.9152], ["Be", 0.0897, 0.922, 0.9447], ["O", 0.5366, 0.5195, 0.6639]]}, "structure_after_r2scan": {"lattice_angstrom": [[9.228, 5.328, 0.0], [-9.228, 5.328, 0.0], [0.0, 0.0, 43.699]], "sites_fractional": [["Si", 0.0058, 0.4993, 0.6252], ["Si", 0.1653, 0.8385, 0.6283], ["Si", 0.9981, 0.9995, 0.6266], ["Si", 0.171, 0.3319, 0.6271], ["Si", 0.3318, 0.6614, 0.6273], ["Si", 0.3373, 0.1692, 0.6271], ["Si", 0.5052, 0.4995, 0.6267], ["Si", 0.6615, 0.8262, 0.6269], ["Si", 0.4958, 0.9978, 0.6277], ["Si", 0.6778, 0.3344, 0.6283], ["Si", 0.8364, 0.6715, 0.6257], ["Si", 0.8377, 0.1656, 0.6274], ["C", 0.1695, 0.6708, 0.6137], ["C", 0.3331, 0.001, 0.6128], ["C", 0.1678, 0.1651, 0.6131], ["C", 0.3368, 0.4986, 0.6125], ["C", 0.4979, 0.8316, 0.6136], ["C", 0.507, 0.3337, 0.6137], ["C", 0.6676, 0.6655, 0.6115], ["C", 0.83, 0.9961, 0.6131], ["C", 0.6678, 0.1636, 0.614], ["C", 0.8386, 0.5033, 0.6131], ["C", 0.0017, 0.8357, 0.6119], ["C", 0.0027, 0.3313, 0.6119], ["Si", 0.1674, 0.6681, 0.5698], ["Si", 0.3328, 1.0, 0.5697], ["Si", 0.1667, 0.1663, 0.5697], ["Si", 0.3341, 0.4997, 0.5695], ["Si", 0.4995, 0.8329, 0.5698], ["Si", 0.5016, 0.3333, 0.5699], ["Si", 0.6666, 0.6665, 0.569], ["Si", 0.8322, 0.999, 0.5696], ["Si", 0.6666, 0.1659, 0.5701], ["Si", 0.834, 0.5005, 0.5696], ["Si", 0.0006, 0.834, 0.5692], ["Si", 0.0004, 0.3325, 0.5693], ["C", 0.1667, 0.5, 0.5552], ["C", 0.3333, 0.8333, 0.5552], ["C", 0.1667, 1.0, 0.5552], ["C", 0.3333, 0.3333, 0.5552], ["C", 0.5, 0.6667, 0.5552], ["C", 0.5, 0.1667, 0.5552], ["C", 0.6667, 0.5, 0.5552], ["C", 0.8333, 0.8333, 0.5552], ["C", 0.6667, 1.0, 0.5552], ["C", 0.8333, 0.3333, 0.5552], ["C", 0.0, 0.6667, 0.5552], ["C", 0.0, 0.1667, 0.5552], ["Si", 0.1667, 0.5, 0.5119], ["Si", 0.3333, 0.8333, 0.5119], ["Si", 0.1667, 1.0, 0.5119], ["Si", 0.3333, 0.3333, 0.5119], ["Si", 0.5, 0.6667, 0.5119], ["Si", 0.5, 0.1667, 0.5119], ["Si", 0.6667, 0.5, 0.5119], ["Si", 0.8333, 0.8333, 0.5119], ["Si", 0.6667, 1.0, 0.5119], ["Si", 0.8333, 0.3333, 0.5119], ["Si", 0.0, 0.6667, 0.5119], ["Si", 0.0, 0.1667, 0.5119], ["C", 0.1667, 0.6667, 0.4974], ["C", 0.3333, 0.0, 0.4974], ["C", 0.1667, 0.1667, 0.4974], ["C", 0.3333, 0.5, 0.4974], ["C", 0.5, 0.8333, 0.4974], ["C", 0.5, 0.3333, 0.4974], ["C", 0.6667, 0.6667, 0.4974], ["C", 0.8333, 0.0, 0.4974], ["C", 0.6667, 0.1667, 0.4974], ["C", 0.8333, 0.5, 0.4974], ["C", 0.0, 0.8333, 0.4974], ["C", 0.0, 0.3333, 0.4974], ["Si", 0.1667, 0.6667, 0.4542], ["Si", 0.3333, 0.0, 0.4542], ["Si", 0.1667, 0.1667, 0.4542], ["Si", 0.3333, 0.5, 0.4542], ["Si", 0.5, 0.8333, 0.4542], ["Si", 0.5, 0.3333, 0.4542], ["Si", 0.6667, 0.6667, 0.4542], ["Si", 0.8333, 0.0, 0.4542], ["Si", 0.6667, 0.1667, 0.4542], ["Si", 0.8333, 0.5, 0.4542], ["Si", 0.0, 0.8333, 0.4542], ["Si", 0.0, 0.3333, 0.4542], ["C", 1.0, 0.5, 0.44], ["C", 0.1667, 0.8333, 0.44], ["C", 0.0, 0.0, 0.44], ["C", 0.1667, 0.3333, 0.44], ["C", 0.3333, 0.6667, 0.44], ["C", 0.3333, 0.1667, 0.44], ["C", 0.5, 0.5, 0.44], ["C", 0.6667, 0.8333, 0.44], ["C", 0.5, 1.0, 0.44], ["C", 0.6667, 0.3333, 0.44], ["C", 0.8333, 0.6667, 0.44], ["C", 0.8333, 0.1667, 0.44], ["Si", 1.0, 0.5, 0.3966], ["Si", 0.1667, 0.8333, 0.3966], ["Si", 0.0, 0.0, 0.3966], ["Si", 0.1667, 0.3333, 0.3966], ["Si", 0.3333, 0.6667, 0.3966], ["Si", 0.3333, 0.1667, 0.3966], ["Si", 0.5, 0.5, 0.3966], ["Si", 0.6667, 0.8333, 0.3966], ["Si", 0.5, 1.0, 0.3966], ["Si", 0.6667, 0.3333, 0.3966], ["Si", 0.8333, 0.6667, 0.3966], ["Si", 0.8333, 0.1667, 0.3966], ["C", 0.1667, 0.6667, 0.3822], ["C", 0.3333, 0.0, 0.3822], ["C", 0.1667, 0.1667, 0.3822], ["C", 0.3333, 0.5, 0.3822], ["C", 0.5, 0.8333, 0.3822], ["C", 0.5, 0.3333, 0.3822], ["C", 0.6667, 0.6667, 0.3822], ["C", 0.8333, 0.0, 0.3822], ["C", 0.6667, 0.1667, 0.3822], ["C", 0.8333, 0.5, 0.3822], ["C", 0.0, 0.8333, 0.3822], ["C", 0.0, 0.3333, 0.3822], ["H", 0.1667, 0.6667, 0.3577], ["H", 0.3333, 0.0, 0.3577], ["H", 0.1667, 0.1667, 0.3577], ["H", 0.3333, 0.5, 0.3577], ["H", 0.5, 0.8333, 0.3577], ["H", 0.5, 0.3333, 0.3577], ["H", 0.6667, 0.6667, 0.3577], ["H", 0.8333, 0.0, 0.3577], ["H", 0.6667, 0.1667, 0.3577], ["H", 0.8333, 0.5, 0.3577], ["H", 0.0, 0.8333, 0.3577], ["H", 0.0, 0.3333, 0.3577], ["Si", 0.9946, 0.4941, 0.9995], ["Si", 0.1628, 0.8315, 0.0009], ["Si", 0.9932, 0.9921, 0.9988], ["Si", 0.1587, 0.3301, 0.9998], ["Si", 0.3305, 0.6688, 0.9985], ["Si", 0.3346, 0.1725, 0.0015], ["Si", 0.4976, 0.5016, 0.0022], ["Si", 0.667, 0.837, 0.9994], ["Si", 0.5023, 0.0064, 0.9994], ["Si", 0.6634, 0.334, 0.0004], ["Si", 0.8278, 0.6599, 0.9991], ["Si", 0.8325, 0.1682, 0.0009], ["C", 0.1632, 0.6646, 0.0135], ["C", 0.3321, 0.0007, 0.0135], ["C", 0.1623, 0.1629, 0.0132], ["C", 0.3286, 0.5007, 0.0136], ["C", 0.4982, 0.8354, 0.0128], ["C", 0.4999, 0.336, 0.0161], ["C", 0.6659, 0.6692, 0.0141], ["C", 0.8338, 0.0014, 0.0143], ["C", 0.666, 0.1685, 0.0149], ["C", 0.8312, 0.4975, 0.0145], ["C", 0.9959, 0.8293, 0.0141], ["C", 0.9967, 0.3328, 0.0156], ["Si", 0.1657, 0.6656, 0.0572], ["Si", 0.3334, 0.0, 0.0573], ["Si", 0.1652, 0.1654, 0.0571], ["Si", 0.332, 0.5004, 0.0572], ["Si", 0.4997, 0.8336, 0.0569], ["Si", 0.5005, 0.3339, 0.0583], ["Si", 0.667, 0.6674, 0.0574], ["Si", 0.834, 0.0004, 0.0574], ["Si", 0.6668, 0.1672, 0.0578], ["Si", 0.8329, 0.4992, 0.0575], ["Si", 0.9989, 0.8324, 0.0574], ["Si", 0.9991, 0.3332, 0.0579], ["C", 0.1667, 0.5, 0.0719], ["C", 0.3333, 0.8333, 0.0719], ["C", 0.1667, 1.0, 0.0719], ["C", 0.3333, 0.3333, 0.0719], ["C", 0.5, 0.6667, 0.0719], ["C", 0.5, 0.1667, 0.0719], ["C", 0.6667, 0.5, 0.0719], ["C", 0.8333, 0.8333, 0.0719], ["C", 0.6667, 1.0, 0.0719], ["C", 0.8333, 0.3333, 0.0719], ["C", 0.0, 0.6667, 0.0719], ["C", 0.0, 0.1667, 0.0719], ["Si", 0.1667, 0.5, 0.1152], ["Si", 0.3333, 0.8333, 0.1152], ["Si", 0.1667, 1.0, 0.1152], ["Si", 0.3333, 0.3333, 0.1152], ["Si", 0.5, 0.6667, 0.1152], ["Si", 0.5, 0.1667, 0.1152], ["Si", 0.6667, 0.5, 0.1152], ["Si", 0.8333, 0.8333, 0.1152], ["Si", 0.6667, 1.0, 0.1152], ["Si", 0.8333, 0.3333, 0.1152], ["Si", 0.0, 0.6667, 0.1152], ["Si", 0.0, 0.1667, 0.1152], ["C", 0.1667, 0.6667, 0.1297], ["C", 0.3333, 0.0, 0.1297], ["C", 0.1667, 0.1667, 0.1297], ["C", 0.3333, 0.5, 0.1297], ["C", 0.5, 0.8333, 0.1297], ["C", 0.5, 0.3333, 0.1297], ["C", 0.6667, 0.6667, 0.1297], ["C", 0.8333, 0.0, 0.1297], ["C", 0.6667, 0.1667, 0.1297], ["C", 0.8333, 0.5, 0.1297], ["C", 0.0, 0.8333, 0.1297], ["C", 0.0, 0.3333, 0.1297], ["Si", 0.1667, 0.6667, 0.1729], ["Si", 0.3333, 0.0, 0.1729], ["Si", 0.1667, 0.1667, 0.1729], ["Si", 0.3333, 0.5, 0.1729], ["Si", 0.5, 0.8333, 0.1729], ["Si", 0.5, 0.3333, 0.1729], ["Si", 0.6667, 0.6667, 0.1729], ["Si", 0.8333, 0.0, 0.1729], ["Si", 0.6667, 0.1667, 0.1729], ["Si", 0.8333, 0.5, 0.1729], ["Si", 0.0, 0.8333, 0.1729], ["Si", 0.0, 0.3333, 0.1729], ["C", 1.0, 0.5, 0.1871], ["C", 0.1667, 0.8333, 0.1871], ["C", 0.0, 0.0, 0.1871], ["C", 0.1667, 0.3333, 0.1871], ["C", 0.3333, 0.6667, 0.1871], ["C", 0.3333, 0.1667, 0.1871], ["C", 0.5, 0.5, 0.1871], ["C", 0.6667, 0.8333, 0.1871], ["C", 0.5, 1.0, 0.1871], ["C", 0.6667, 0.3333, 0.1871], ["C", 0.8333, 0.6667, 0.1871], ["C", 0.8333, 0.1667, 0.1871], ["Si", 1.0, 0.5, 0.2305], ["Si", 0.1667, 0.8333, 0.2305], ["Si", 0.0, 0.0, 0.2305], ["Si", 0.1667, 0.3333, 0.2305], ["Si", 0.3333, 0.6667, 0.2305], ["Si", 0.3333, 0.1667, 0.2305], ["Si", 0.5, 0.5, 0.2305], ["Si", 0.6667, 0.8333, 0.2305], ["Si", 0.5, 1.0, 0.2305], ["Si", 0.6667, 0.3333, 0.2305], ["Si", 0.8333, 0.6667, 0.2305], ["Si", 0.8333, 0.1667, 0.2305], ["C", 0.1667, 0.6667, 0.2449], ["C", 0.3333, 0.0, 0.2449], ["C", 0.1667, 0.1667, 0.2449], ["C", 0.3333, 0.5, 0.2449], ["C", 0.5, 0.8333, 0.2449], ["C", 0.5, 0.3333, 0.2449], ["C", 0.6667, 0.6667, 0.2449], ["C", 0.8333, 0.0, 0.2449], ["C", 0.6667, 0.1667, 0.2449], ["C", 0.8333, 0.5, 0.2449], ["C", 0.0, 0.8333, 0.2449], ["C", 0.0, 0.3333, 0.2449], ["H", 0.1667, 0.6667, 0.2694], ["H", 0.3333, 0.0, 0.2694], ["H", 0.1667, 0.1667, 0.2694], ["H", 0.3333, 0.5, 0.2694], ["H", 0.5, 0.8333, 0.2694], ["H", 0.5, 0.3333, 0.2694], ["H", 0.6667, 0.6667, 0.2694], ["H", 0.8333, 0.0, 0.2694], ["H", 0.6667, 0.1667, 0.2694], ["H", 0.8333, 0.5, 0.2694], ["H", 0.0, 0.8333, 0.2694], ["H", 0.0, 0.3333, 0.2694], ["Be", 0.6843, 0.1027, 0.8781], ["O", 0.979, 0.9897, 0.6646], ["O", 0.8373, 0.2126, 0.8622], ["O", 0.4585, 0.7718, 0.9045], ["O", 0.3276, 0.6422, 0.6651], ["Be", 0.1688, 0.0444, 0.7437], ["O", 0.452, 0.6476, 0.7751], ["O", 0.7562, 0.2012, 0.7185], ["O", 0.252, 0.5462, 0.8161], ["O", 0.1998, 0.3605, 0.8662], ["Be", 0.7343, 0.5316, 0.8944], ["Be", 0.441, 0.8145, 0.872], ["Be", 0.8218, 0.843, 0.7961], ["O", 0.2998, 0.7656, 0.8523], ["O", 0.3442, 0.8393, 0.7911], ["O", 0.1833, 0.3387, 0.6644], ["O", 0.6577, 0.6008, 0.7117], ["O", 0.3304, 0.4923, 0.9189], ["Be", 0.0949, 0.4278, 0.7455], ["O", 0.0116, 0.7063, 0.763], ["Be", 0.9892, 0.7088, 0.7977], ["O", 0.738, 0.5044, 0.7689], ["O", 0.9641, 0.912, 0.8655], ["O", 0.6058, 0.9181, 0.8624], ["Ta", 0.3472, 0.0118, 0.6959], ["O", 0.838, 0.3894, 0.8167], ["O", 0.2266, 0.2096, 0.8202], ["Be", 0.1829, 0.4684, 0.8463], ["O", 0.6356, 0.7917, 0.6648], ["O", 0.8187, 0.6354, 0.9624], ["Be", 0.81, 0.3844, 0.78], ["Be", 0.2923, 0.9565, 0.795], ["O", 0.9607, 0.4308, 0.7621], ["Ta", 0.4145, 0.7858, 0.7507], ["Be", 0.9905, 0.5022, 0.9249], ["O", 0.653, 0.3345, 0.9621], ["Be", 0.9929, 0.3084, 0.9487], ["O", 0.5661, 0.1471, 0.8648], ["O", 0.0829, 0.659, 0.8158], ["Ta", 0.8751, 0.3705, 0.6941], ["O", 0.8406, 0.4975, 0.9139], ["Be", 0.7711, 0.4873, 0.9462], ["O", 0.6785, 0.0499, 0.9118], ["O", 0.1397, 0.9538, 0.9129], ["O", 0.985, 0.4705, 0.9619], ["Be", 0.2874, 0.0986, 0.8321], ["Be", 0.0592, 0.8703, 0.8845], ["Be", 0.4904, 0.1691, 0.9486], ["Be", 0.1829, 0.3591, 0.9041], ["O", 0.4764, 0.7396, 0.7154], ["O", 0.0268, 0.487, 0.6623], ["O", 0.9737, 0.9513, 0.9606], ["Be", 0.5541, 0.1248, 0.8307], ["O", 0.7524, 0.6402, 0.8686], ["Be", 0.6848, 0.6671, 0.6769], ["O", 0.0698, 0.7459, 0.8714], ["O", 0.6079, 0.9747, 0.7542], ["Be", 0.7372, 0.6316, 0.8336], ["O", 0.8577, 0.1665, 0.665], ["Ta", 0.4127, 0.3724, 0.9312], ["Be", 0.5099, 0.4763, 0.699], ["O", 0.4667, 0.9844, 0.665], ["Be", 0.9784, 0.5077, 0.8312], ["O", 0.0426, 0.0723, 0.7522], ["Be", 0.6306, 0.2093, 0.7355], ["Be", 0.3694, 0.6496, 0.9268], ["O", 0.7609, 0.8457, 0.9085], ["Be", 0.6422, 0.0902, 0.7802], ["Be", 0.2658, 0.7031, 0.8169], ["O", 0.8089, 0.805, 0.7603], ["O", 0.4975, 0.1615, 0.7162], ["O", 0.5259, 0.0444, 0.9618], ["O", 0.2235, 0.2357, 0.9134], ["Be", 0.591, 0.4611, 0.7851], ["O", 0.8326, 0.1753, 0.9628], ["Be", 0.9041, 0.9343, 0.7345], ["Be", 0.1621, 0.4629, 0.6792], ["Ta", 0.0768, 0.174, 0.7916], ["O", 0.8685, 0.5207, 0.7127], ["O", 0.6773, 0.8279, 0.811], ["Be", 0.8884, 0.0525, 0.6817], ["Be", 0.9972, 0.8965, 0.8317], ["O", 0.3456, 0.1778, 0.6645], ["Be", 0.4078, 0.1884, 0.7804], ["O", 0.15, 0.8612, 0.6658], ["O", 0.493, 0.4972, 0.9651], ["Be", 0.8154, 0.8028, 0.8802], ["O", 0.6641, 0.0821, 0.8148], ["Be", 0.4621, 0.1766, 0.8815], ["O", 0.3208, 0.8693, 0.7243], ["Be", 0.2831, 0.5288, 0.782], ["Be", 0.5642, 0.6734, 0.8009], ["Be", 0.0645, 0.5951, 0.7627], ["O", 0.1309, 0.3178, 0.9637], ["O", 0.3676, 0.3673, 0.7134], ["O", 0.4284, 0.1239, 0.8122], ["O", 0.0683, 0.4058, 0.7099], ["Be", 0.989, 0.8471, 0.6789], ["O", 0.1748, 0.9298, 0.8246], ["Be", 0.2051, 0.7232, 0.9455], ["Be", 0.3463, 0.3662, 0.7486], ["O", 0.4469, 0.3422, 0.7708], ["Be", 0.2534, 0.1119, 0.9047], ["O", 0.5763, 0.4532, 0.9075], ["O", 0.2726, 0.0488, 0.7683], ["O", 0.9611, 0.9874, 0.8077], ["O", 0.7229, 0.342, 0.6647], ["Be", 0.9592, 0.3337, 0.8798], ["O", 0.5989, 0.5559, 0.8124], ["O", 0.2154, 0.0801, 0.7102], ["O", 0.1563, 0.8259, 0.9623], ["O", 0.2147, 0.6048, 0.7556], ["O", 0.9571, 0.2339, 0.8053], ["Be", 0.248, 0.2576, 0.855], ["O", 0.8385, 0.701, 0.6629], ["O", 0.2078, 0.3679, 0.7644], ["Be", 0.479, 0.7348, 0.6811], ["O", 0.3149, 0.1586, 0.8665], ["O", 0.8802, 0.7383, 0.8149], ["O", 0.6819, 0.8603, 0.9627], ["Be", 0.1637, 0.7944, 0.8431], ["Be", 0.2801, 0.2311, 0.6918], ["O", 0.8272, 0.9986, 0.7138], ["O", 0.3619, 0.1938, 0.9644], ["O", 0.3196, 0.6852, 0.9605], ["Be", 0.7277, 0.0456, 0.7275], ["Be", 0.657, 0.9385, 0.8294], ["O", 0.6601, 0.2345, 0.7695], ["O", 0.1458, 0.6386, 0.916], ["Be", 0.1307, 0.65, 0.8813], ["Ta", 0.8278, 0.6558, 0.7384], ["O", 0.9536, 0.8329, 0.7141], ["Be", 0.6335, 0.887, 0.9018], ["Be", 0.8069, 0.8782, 0.9422], ["O", 0.054, 0.4892, 0.8609], ["O", 0.0184, 0.3513, 0.913], ["Be", 0.8319, 0.2391, 0.8269], ["Be", 0.6808, 0.0744, 0.9452], ["O", 0.431, 0.1752, 0.9155], ["Be", 0.0858, 0.91, 0.945], ["O", 0.5349, 0.5156, 0.6641]]}, "definitions": "The barrier for holes is the channel's valence edge less the insulator's, and that for electrons is the insulator's conduction edge less the channel's. By our own rule, the glass's valence edge passes over one filled level for every 20 anions, which in oxides usually puts it 0.2 to 0.7 eV under the highest, and with nitrogen can put it further. Its conduction edge passes over up to as many empty levels that are spread over fewer than ten atoms.", "run_times": ["r²SCAN and HSE06 on the channel's crystal (8 atoms): 8 s on 16 vCPUs (Intel Xeon).", "melt, quench and vibrations of the glass with PET-MAD, 6 runs (139 atoms): 3,179 to 5,063 s each on 4 vCPUs (AMD EPYC).", "r²SCAN relaxation of the glass in the DFT code, 6 runs (139 atoms): 66 to 471 s each on 16 vCPUs (AMD EPYC, Intel Xeon).", "levels of the glass in the DFT code, once with HSE06 and twice with dielectric-dependent PBE0, 6 runs (139 atoms): 142 to 279 s each on 16 vCPUs (AMD EPYC, Intel Xeon).", "melt and quench of the insulator on the channel with PET-MAD, 10 runs (309 atoms): 1,184 to 1,861 s each on 16 vCPUs (AMD EPYC, Intel Xeon).", "r²SCAN relaxation of the stack in the DFT code, 10 runs (405 atoms): 203 to 634 s each on 16 vCPUs (Intel Xeon)."]}